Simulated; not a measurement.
{"formula": "KIn2PuI6", "space_group": "R3", "property": "orbital make-up of the electronic states", "method": {"name": "r²SCAN+U (U = 1 eV on Pu), with Löwdin's projections of the states", "program": "dft", "known_error": "We haven't tested it with a U on an f shell, and without a U another choice of orbitals often changes a share by 10 to 60% of itself, and typically moves a centre by 0.1 eV, or by 0.3 for an early metal's d and 0.7 for a metal's p."}, "notes": ["The DFT code projects the states on free atoms' orbitals, made orthogonal by Löwdin's method, and our own script averages over energy, so counts and shares are approximate.", "A shell's centre is the mean energy of the middle 80% of its filled states, over all its element's atoms, and its marks are the means around their 10% and 90% points. Its count includes its share of the bonds, so a formally empty shell has one too.", "Energies are from the valence-band top, and states are counted down to −12 eV, or −17 for K 3p, In 5s, In 5p, Pu 6d and I 5p. A shell may have gaps between its marks, so its centre is a mean and needn't be a level. Weight in a distant band can pull a mark far out, and the centre too.", "The U lowers the filled states of the shell that it acts on and raises the empty ones, so these figures depend on its size.", "In reality the 5f states of Pu are much changed by spin–orbit coupling and by correlation, which are left out, so their figures are only a rough guide.", "The shares of the highest filled and the lowest empty state are means over any states that are degenerate with them. Those within 0.3 eV can differ, since a flatter band nearby can outweigh that state.", "The rest of the states lies in shells that aren't named, such as most elements' outer s, or in no orbital, as between the atoms. Most metals' empty p shells aren't projected on, so their neighbours' counts and shares take in part of that weight.", "The d shell of Pu is wide enough to take in part of the neighbours' states, so its weight in the filled states can be too high.", "These states are calculated without spin–orbit coupling, which would split I 5p and In 5p.", "The remaining notes are on the crystal's structure and ground state.", "r²SCAN+U can choose the wrong magnetic order, or give one to a crystal that really has none."], "caution": "The crystal's structure or ground state is in some doubt; see the notes after the results.", "structure": {"cell": {"a": 8.652, "c": 22.174}, "sites": [["K", "3a", 0, 0, 0], ["In", "3a", 0, 0, 0.1977], ["In", "3a", 0, 0, 0.7086], ["Pu", "3a", 0, 0, 0.5103], ["I", "9b", 0.0568, 0.3444, 0.1012], ["I", "9b", 0.0512, 0.6667, 0.2659]], "relaxed_in": "r²SCAN+U (U = 1 eV on Pu)", "starting_structure": "a calculated one from the Alexandria database"}, "values": {"filled_shells": {"K 3p": {"electrons_per_atom": 6.0, "centre_eV": -13.76, "lower_mark_eV": -13.8, "upper_mark_eV": -13.7}, "In 5s": {"electrons_per_atom": 2.0, "centre_eV": -2.77, "lower_mark_eV": -4.4, "upper_mark_eV": -0.4}, "In 5p": {"electrons_per_atom": 0.9, "centre_eV": null, "lower_mark_eV": null, "upper_mark_eV": -1.4}, "Pu 6d": {"electrons_per_atom": 2.0, "centre_eV": null, "lower_mark_eV": null, "upper_mark_eV": -1.5}, "Pu 5f": {"electrons_per_atom": 5.3, "centre_eV": -1.43, "lower_mark_eV": -2.4, "upper_mark_eV": -0.8}, "I 5p": {"electrons_per_atom": 5.3, "centre_eV": -2.03, "lower_mark_eV": -3.2, "upper_mark_eV": -1.1}}, "shares_within_0.3_eV_of_the_valence_band_top_percent": {"I 5p": 52, "In 5s": 37, "Pu 5f": 4, "Pu 6d": 4, "In 5p": 2, "the rest": 1}, "shares_within_0.3_eV_of_the_conduction_band_bottom_percent": {"Pu 5f": 91, "I 5p": 7, "the rest": 1}, "shares_of_the_highest_filled_state_percent": {"I 5p": 52, "In 5s": 37, "Pu 5f": 4, "Pu 6d": 4, "In 5p": 2, "the rest": 1}, "shares_of_the_lowest_empty_state_percent": {"Pu 5f": 91, "I 5p": 6, "In 5p": 1, "the rest": 1}, "other_spins_edge_below_the_valence_band_top_eV": 0.07, "other_spins_edge_above_the_conduction_band_bottom_eV": 1.75, "top_and_bottom_have_opposite_spins": false}, "ground_state": {"method": "r²SCAN+U", "program": "dft", "energy_above_hull_meV_per_atom": 29, "magnetic_order": "ferromagnetic", "kind_of_order_is_decided_in_this_method": false}, "notes_on_the_results": {"notes": ["Part of In 5p lies far down, among the s bands, which pull its lower mark down to −12.2 eV, and can pull its centre too, which comes out at −3.45 eV, so neither is given as a value.", "Part of Pu 6d lies far down, among the s bands, which pull its lower mark down to −12.2 eV, and can pull its centre too, which comes out at −4.01 eV, so neither is given as a value.", "The highest energy at which K 3p holds most of the states is −13.74 eV, and the next band begins 1.20 eV above that.", "The remaining notes are on the crystal's structure and ground state.", "The ground state's moments on plutonium are the spins alone, without the orbital moments that spin–orbit coupling brings. The real moments on plutonium, and their order, may be quite different, or they may vanish.", "The magnetic order is undecided, since the lowest states are too close to rank with confidence. The spins lie 8.6 Å or more apart and hardly couple, so they would be paramagnetic at all but the lowest temperatures.", "An order of the f orbitals shifts atoms by up to 0.03 Å, which is averaged out in the structure that is given.", "The electrons with a U may settle in several states, and this is the lowest that a search found in this cell."]}, "run_times": {"this_property": ["r²SCAN+U single point with density of states (10 atoms, 4×4×4 k-mesh, 576-point k-mesh for the density of states, spin-polarised): 7.6 min on 16 vCPUs (AMD EPYC)."]}}